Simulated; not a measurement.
{"formula": "La2NiIr3Sb4", "space_group": "P-4m2", "property": "electric field gradients and quadrupole couplings", "method": {"name": "r²SCAN", "program": "our DFT code", "known_error": "These runs use's own PAW data, which differ from the ground state's."}, "notes": ["The gradients are for atoms at rest. Vzz is the tensor's principal value of largest size. A coupling is the size of eQVzz/h, for the isotope's tabulated quadrupole moment Q (Stone, IAEA, INDC(NDS)-0833, 2021). A site's number counts its element's sites in the structure's order.", "Spin–orbit coupling is left out, which can move the gradients at and beside Ir and Sb. In our tests it moved some heavy elements' by next to nothing, and Bi's in Bi₂Se₃ by over half."], "caution": "Some of these results are doubtful; see the notes after them.", "structure": {"cell": {"a": 4.593, "c": 10.29}, "sites": [["La", "2g", 0, 0.5, 0.2435], ["Ni", "1a", 0, 0, 0], ["Ir", "1b", 0.5, 0.5, 0], ["Ir", "2g", 0, 0.5, 0.6214], ["Sb", "1c", 0.5, 0.5, 0.5], ["Sb", "1d", 0, 0, 0.5], ["Sb", "2g", 0, 0.5, 0.8753]], "relaxed_in": "r²SCAN", "starting_structure": "a calculated one from the Alexandria database"}, "values": {"sites": {"La": {"Vzz_1e21_V_per_m2": -2.76, "asymmetry": 0.69, "isotope": "139La", "quadrupole_coupling_size_MHz": 13.7, "highest_NQR_line_MHz": 2.8}, "Ni": {"Vzz_1e21_V_per_m2": 0.45, "asymmetry": 0.0, "isotope": "61Ni", "quadrupole_coupling_size_MHz": 1.76, "highest_NQR_line_MHz": 0.879}, "Ir1": {"Vzz_1e21_V_per_m2": -7.94, "asymmetry": 0.0, "Vzz_axis": "along c", "isotope": "191Ir", "quadrupole_coupling_size_MHz": 157, "highest_NQR_line_MHz": 78.3}, "Ir2": {"Vzz_1e21_V_per_m2": -5.72, "asymmetry": 0.29, "Vzz_axis": "along c (towards a neighbouring Sb)", "isotope": "191Ir", "quadrupole_coupling_size_MHz": 113, "highest_NQR_line_MHz": 57.2}, "Sb1": {"Vzz_1e21_V_per_m2": -11.4, "asymmetry": 0.0, "isotope": "121Sb", "quadrupole_coupling_size_MHz": 149, "highest_NQR_line_MHz": 44.8}, "Sb2": {"Vzz_1e21_V_per_m2": -11.3, "asymmetry": 0.0, "isotope": "121Sb", "quadrupole_coupling_size_MHz": 148, "highest_NQR_line_MHz": 44.4}, "Sb3": {"Vzz_1e21_V_per_m2": 2.16, "asymmetry": 0.66, "isotope": "121Sb", "quadrupole_coupling_size_MHz": 28.3, "highest_NQR_line_MHz": 7.92}}}, "ground_state": {"method": "r²SCAN", "program": "our DFT code", "energy_above_hull_meV_per_atom": 26, "magnetic_order": "none"}, "notes_on_the_results": {"notes": ["By Löwdin's projections in our DFT code, Ir1's d orbitals hold 8.28 electrons, and dxy + dx²−y² − (dxz + dyz)/2 − dz² is −0.07, with z along the axis of Vzz; Ir2's d orbitals hold 8.25 electrons, and dxy + dx²−y² − (dxz + dyz)/2 − dz² is −0.13, with z along the axis of Vzz. These counts move charge from anions to cations, so they compare only between sites with like neighbours, and to about 0.03 electron. A positive imbalance makes Vzz more positive, but uneven p orbitals, which aren't counted, often outweigh it.", "The gradient at Ir1 and Ir2 is less sure than the known error says.", "The gradient at Ni is less sure than the known error says. In our repeats of gradients over 0.3 × 10²¹ V/m² that passed our other checks, our DFT code's and VASP's sizes differed by over a quarter at 17 of 48 sites of Ni, against 4% of the sites of most other elements.", "At La, Ni, Sb1, Sb2 and Sb3, a coarser mesh of k-points may change the gradient by up to a quarter, or by 0.04 × 10²¹ V/m² where it is small."]}, "run_times": {"this_property": ["Our DFT code, r²SCAN single point with electric field gradients (10 atoms, 1,800 k-points): 2.3 min on 4 vCPUs (Intel Xeon).", "Our DFT code, r²SCAN single point with electric field gradients on a coarser k-mesh as a check (10 atoms, 968 k-points): 73 s on 4 vCPUs (Intel Xeon).", "Our DFT code, r²SCAN single point (10 atoms, 432 k-points): 44 s on 4 vCPUs (AMD EPYC).", "Together these used 17 vCPU-minutes."]}}